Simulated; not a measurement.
{"formula": "Ag2PdCr2S6", "space_group": "C2/m", "property": "Bader charges", "method": {"name": "r²SCAN, with Bader's analysis of the density", "program": "our DFT code", "known_error": "In our tests on over 100 crystals, our DFT code's and VASP's mean charges of an element differed by 0.01 e in the median, and by about 0.3 e at most, in perchlorates, where our DFT code's match a calculation with all the electrons."}, "notes": ["A Bader charge is not an oxidation state: in a salt it's usually smaller, and in an alloy it also counts how the atoms share the space.", "Our own script averages the atoms' charges, and gives any maximum of the density on a bond between two like atoms of a non-metal or metalloid to those atoms.", "The remaining notes are on the crystal's structure and ground state.", "r²SCAN can choose the wrong magnetic order, or give one to a crystal that really has none."], "caution": "The crystal's structure or ground state is in some doubt; see the notes after the results.", "structure": {"cell": {"a": 6.089, "b": 10.389, "c": 7.16, "beta": 96.99}, "sites": [["Ag", "4g", 0, 0.1507, 0], ["Pd", "2c", 0, 0, 0.5], ["Cr", "4h", 0, 0.3426, 0.5], ["S", "4i", 0.3542, 0, 0.6917], ["S", "8j", 0.1403, 0.1678, 0.3223]], "relaxed_in": "r²SCAN", "starting_structure": "a calculated one from the Alexandria database"}, "values": {"mean_charges_e": {"Ag": 0.41, "Pd": 0.61, "Cr": 1.41, "S": -0.71}, "mean_basin_volumes_Å3": {"Ag": 26.1, "Pd": 13.6, "Cr": 9.5, "S": 23.4}}, "ground_state": {"method": "r²SCAN", "program": "our DFT code", "energy_above_hull_meV_per_atom": 52, "magnetic_order": "antiferromagnetic"}, "notes_on_the_results": {"notes": ["The remaining notes are on the crystal's structure and ground state.", "Without a U, the gap in r²SCAN of a compound with moments on an open d shell can be several times too narrow."]}, "run_times": {"this_property": ["Our DFT code, r²SCAN single point with Bader charges (22 atoms, 96 k-points, spin-polarised): 64 s on 16 vCPUs (AMD EPYC)."]}}